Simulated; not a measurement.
{"formula": "FeRhCu", "space_group": "P4/nmm", "property": "relaxed structure and formation energy", "method": {"name": "r²SCAN", "program": "dft", "known_error": "On magnetic metals in our tests, it missed measured formation enthalpies by 0.08 eV per atom and volumes by 2% on average. Its competing phases and elements may have used any of our builds. Put on one zero, their energies agreed within 0.13 meV per atom in nine of ten, but about one magnetic run in fifty ended in another state."}, "notes": ["A learned potential took the relaxation's first steps, and DFT finished it. No distortion of lower symmetry was looked for, except any that an order of spins or orbitals brings, so the crystal may be unstable against one.", "The hull is built from a list of measured and predicted phases of these elements, in the same method. Most of those were relaxed by a learned potential and then loosely by DFT, which in a few left the potential's cell as it was.", "In our tests the cohesive energies of 22 transition metals missed by 0.4 eV per atom on average, and a compound carries its elements' errors in proportion.", "The states at the Fermi level are averaged over about 0.1 eV.", "The formation energy is relative to ferromagnetic bcc Fe, fcc Rh and fcc Cu.", "Our list of phases has no other structure of this formula, so none was compared.", "r²SCAN puts the magnetic metals Cr, Fe and Co too low in energy beside many of their compounds, so one that has been made can seem unstable, most of all where that element is among its competing phases. In our tests, the formation energies of CoSb, Co₂P, Zr₂Co, HfCo₂, FeGe, FeSi and Cr₃Si lay about 0.1 to 0.2 eV per atom above measured ones, but those of Pt's alloys with Cr or Fe (CrPt₃, FePt, FePt₃ and Fe₃Pt) lay about as far below.", "The calculation leaves out spin–orbit coupling, which is strong on Rh, and can change or remove the moments, and with them the order and any gap.", "r²SCAN can give a metal moments that are too large, or that the real one lacks, and can choose the wrong order."], "structure": {"origin_choice": 2, "cell": {"a": 2.951, "c": 8.697}, "sites": [["Fe", "2c", 0.25, 0.25, 0.0846], ["Rh", "2c", 0.25, 0.25, 0.7508], ["Cu", "2c", 0.25, 0.25, 0.4274]], "relaxed_in": "r²SCAN", "before_relaxation": {"source": "a calculated one from the Alexandria database", "space_group": "P4/nmm", "origin_choice": 2, "cell": {"a": 2.95, "c": 8.917}, "sites": [["Fe", "2c", 0.25, 0.25, 0.0804], ["Rh", "2c", 0.25, 0.25, 0.7547], ["Cu", "2c", 0.25, 0.25, 0.4263]]}}, "values": {"formation_energy_eV_per_atom": -0.082, "energy_above_hull_meV_per_atom": 78, "cohesive_energy_eV_per_atom": 4.75, "band_gap_eV": 0.0, "states_at_fermi_level_per_eV_per_atom": 0.5, "unenhanced_sommerfeld_coefficient_mJ_per_K2_per_mol_of_atoms": 1.18, "density_g_per_cm3": 9.75, "volume_Å3_per_atom": 12.62, "magnetic_order": "ferromagnetic", "kind_of_order_is_decided_in_this_method": true, "net_moment_μB_per_formula_unit": 3.92, "dimensions_of_bonding": 3, "is_polar": false, "nearest_neighbours_Å": {"Cu–Cu": 2.44, "Fe–Rh": 2.53}, "neighbours": {"Fe": "5 Rh (4 at 2.53 and 1 at 2.90 Å), 8 Fe (4 at 2.55 and 4 at 2.95 Å) and 1 Cu at 2.98 Å", "Rh": "5 Fe (4 at 2.53 and 1 at 2.90 Å), 5 Cu (4 at 2.60 and 1 at 2.81 Å) and 4 Rh at 2.95 Å", "Cu": "4 Cu at 2.44 Å, 5 Rh (4 at 2.60 and 1 at 2.81 Å) and 1 Fe at 2.98 Å [4 more Cu at 2.95 Å]"}, "lowest_mixture_of_other_formulas": [{"formula": "Fe5Rh6Cu", "space_group": "Cmmm", "share_of_atoms": 0.533, "formation_energy_eV_per_atom": -0.228, "structure_is_from": "Alexandria"}, {"formula": "Cu", "share_of_atoms": 0.289}, {"formula": "Fe5Rh3", "space_group": "Cmmm", "share_of_atoms": 0.178, "formation_energy_eV_per_atom": -0.212, "structure_is_from": "Alexandria"}], "energy_above_that_mixture_meV_per_atom": 78}, "run_times": {"relaxation_and_ground_state": ["The learned potential PET-OMat, first guess at the structure, which DFT may not use (6 atoms): 9 s on 4 vCPUs (AMD EPYC).", "r²SCAN single point, 11 runs: from 7 s (6 atoms, 432 k-points, light settings) to 25 s (12 atoms, 216 k-points, spin-polarised, light settings) on 4 vCPUs (AMD EPYC), summing to 2.5 min.", "r²SCAN single point, 5 runs (spin-polarised): from 11 s (12 atoms, 216 k-points, light settings) to 23 s (24 atoms, 108 k-points, light settings) on 16 vCPUs (AMD EPYC), summing to 86 s.", "r²SCAN relaxation, 5 runs (spin-polarised): from 9 s (6 atoms, 486 k-points, 2 steps) to 35 s (12 atoms, 576 k-points, 6 steps) on 16 vCPUs (AMD EPYC), summing to 86 s.", "r²SCAN single point with band energies (6 atoms, 1,152 k-points, bands at 256 k-points, spin-polarised): 15 s on 16 vCPUs (AMD EPYC).", "Together these used 60 vCPU-minutes."]}}